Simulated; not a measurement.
{"formula": "Y3Mg2AgAu2In", "space_group": "Amm2", "property": "plasma frequency and Fermi velocity", "method": {"name": "r²SCAN", "program": "The DFT code and BoltzTraP2 26.3.1", "known_error": "In our tests on 28 metals, its plasma frequencies missed the measured ones by 13% in the median and were mostly too high, most of all in the magnets Fe and FeSn, at 1.7 and 2.6 times the measured."}, "notes": ["BoltzTraP2 interpolated the bands from 443 irreducible k-points. The sums over the Fermi surface are at 300 K, without spin–orbit coupling. The plasma frequency is Drude's, unscreened. All electrons are taken to have one mean free path λ, which isn't calculated. Correlations that make electrons heavier are left out."], "structure": {"cell": {"a": 3.994, "b": 13.287, "c": 7.742}, "sites": [["Y", "2a", 0, 0, 0], ["Y", "4d", 0, 0.2051, 0.3719], ["Mg", "4e", 0.5, 0.125, 0.7066], ["Ag", "2a", 0, 0, 0.5902], ["Au", "4e", 0.5, 0.1699, 0.0745], ["In", "2b", 0.5, 0, 0.3303]], "relaxed_in": "r²SCAN", "starting_structure": "a calculated one from the Open Quantum Materials Database"}, "values": {"plasma_frequency_eV": 3.71, "rms_fermi_velocity_1e5_m_per_s": 4.36, "resistivity_times_mean_free_path_1e-16_ohm_m2": 17.5, "lowest_plasma_frequency_eV": 2.78, "highest_plasma_frequency_eV": 5.07, "resistivity_times_mean_free_path_along_best_axis_1e-16_ohm_m2": 9.51, "resistivity_times_mean_free_path_along_worst_axis_1e-16_ohm_m2": 32.4}, "ground_state": {"method": "r²SCAN", "program": "dft", "energy_above_hull_meV_per_atom": 0, "magnetic_order": "none"}, "notes_on_the_results": {"notes": ["The plasma frequency is 5.07 eV along a, 2.80 along b and 2.78 along c, with a root mean square of 3.71. On their own k-mesh, these sums have 0.63 states per eV and atom at the Fermi level.", "The resistivity times λ is 9.51 × 10⁻¹⁶ Ω m² along a, 28.2 along b and 32.4 along c, with a harmonic mean of 17.5."]}, "run_times": {"this_property": ["r²SCAN single point with band energies (9 atoms, 224 k-points, bands at 73 k-points): 28 s on 4 vCPUs (AMD EPYC).", "r²SCAN single point with band energies, 4 runs (9 atoms, 224 k-points): from 19 s (bands at 189 k-points) to 37 s (bands at 320 k-points) on 16 vCPUs (AMD EPYC), summing to 1.7 min.", "BoltzTraP2, band interpolation and Boltzmann transport, 3 runs (9 atoms, 6 bands): from 5 s (73 irreducible k-points) to 7 s (189 irreducible k-points) on 4 vCPUs (AMD EPYC), summing to 18 s.", "Together these used 31 vCPU-minutes."]}}